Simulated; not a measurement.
{"material": "amorphous As₂₂Ge₁₄Se₆₄", "nominal_atomic_percent": {"As": 22.0, "Ge": 14.0, "Se": 64.0}, "how_its_cells_were_made": "A learned potential (a NEP) cooled 6 melts of about 100 atoms (starting temperature 1200 K) at 0.7 K/ps, under 0.3 GPa, and another, PET-MAD, annealed them. VASP, in r²SCAN+rVV10 without spin, then relaxed each glass's atoms and volume at 0 K. The melts were cooled under a load, which was chosen to bring six trial glasses near their measured densities. So fast a quench leaves more disorder than a real glass has, and the composition may really crystallise or unmix.", "cells": 6, "density": {"method": "The volume that VASP's r²SCAN+rVV10 gave after the learned potential's quench.", "known_error": "It was about 4% under the measured density in 32 chalcogenide glasses and films.", "g_per_cm3": 4.23}, "thermal_conductivity": {"method": "Calculated by the harmonic theory of Allen and Feldman, in r²SCAN+rVV10 without spin, by our plane-wave PAW DFT code. That relaxed each cell's atoms again at its volume, to 0.003 eV/Å, and found its force constants by perturbation theory, at 300 eV and Γ. They were interpolated to 4×4×4 wavevectors, with the long-ranged forces of the Born charges. A mode's diffusivity sums its couplings to the others by the heat flux, and we gave that sum's delta function a Gaussian's standard deviation of 0.39 to 0.4 meV, which is four spacings of the lower half of the modes. The modes have Bose–Einstein statistics, and the structure is frozen at every temperature. Anharmonicity, the long free paths of sound waves, any electrons' heat and a film's interfaces are left out.", "known_error": "It usually reads low, and it failed its check on changes. For about 35 chalcogenide glasses and films at room temperature, it gave a median of about 0.75 of the measured value, and 0.6 to 1.15 for eight in ten. Most bulk selenides read about 0.7, as did Ge₂Sb₂Te₅, the best-measured film, while one laboratory's films and two Te-rich glasses mostly read high. It followed the changes among bulk Ge–Ga–Se glasses, but among like tellurides it did worse than assuming none. Other temperatures are unchecked, and many such glasses soften or crystallise below 600 K.", "numerical_tests": "In tests on about ten chalcogenide cells, another k-point moved the value at 300 K by up to 4%, and the recommended 500 eV by about 1% at most. Leaving out the Born charges' forces lowered it by 2 to 6%. VASP's force constants, with our own sum, gave 7% more in one cell. Twice the atoms moved GeSe₂'s by −1 ± 3%.", "cautions": ["Some of these results are doubtful; see the notes after them."], "at_300_k_w_per_m_k": 0.139, "its_standard_error_over_the_cells": 0.004, "by_cell_at_300_k_w_per_m_k": {"1": 0.143, "2": 0.149, "3": 0.129, "4": 0.145, "5": 0.124, "6": 0.144}, "thermal_diffusivity_at_300_k_mm2_per_s": 0.108, "by_temperature_w_per_m_k": {"100 K": 0.123, "150 K": 0.132, "200 K": 0.136, "250 K": 0.138, "300 K": 0.139, "400 K": 0.14, "500 K": 0.141, "600 K": 0.141}, "notes_on_the_results": {"cautions": ["In cells 3 and 6, some interpolated modes away from Γ are imaginary, and are left out."]}}, "minimum_thermal_conductivity": {"method": "Cahill and Pohl's formula, for comparison, with the speeds of sound from Voigt's averages of VASP's r²SCAN+rVV10 elastic constants. For those a learned potential proposed how the ions follow a strain.", "known_error": "It reads high. For about 35 chalcogenides, the value at 300 K was a median 1.3 times the measured one, and 1.1 to 2.1 for eight in ten. Such cells' Young's moduli average about 14% under the measured ones, so the speeds are probably a little low.", "longitudinal_and_transverse_speeds_km_per_s": [2.07, 1.12], "at_300_k_w_per_m_k": 0.24, "at_high_temperature_w_per_m_k": 0.25}, "thermodynamics": {"method": "Our harmonic sums over the same r²SCAN+rVV10 modes of our DFT code, at constant volume.", "known_error": "They weren't checked against measurements. They leave out anharmonicity, expansion, the glass transition and the configurational entropy.", "heat_capacity_j_per_g_k": {"100 K": 0.22, "150 K": 0.264, "200 K": 0.286, "250 K": 0.298, "300 K": 0.305, "400 K": 0.313, "500 K": 0.316, "600 K": 0.318}, "vibrational_entropy_at_300_k_j_per_k_and_mole_of_atoms": 40.9, "zero_point_energy_mev_per_atom": 27.4}, "vibrations": {"method": "Our sums over the same harmonic r²SCAN+rVV10 modes and Allen–Feldman diffusivities of our DFT code, with the cells pooled. A participation ratio is 1 where all atoms share a mode's energy equally.", "known_error": "They weren't checked against measurements. In four cells of various glasses, VASP's wavenumbers agreed within about 5 cm⁻¹ (root mean square). So small a cell describes the lowest band poorly, and overstates a localised mode's participation ratio.", "columns": ["per cent of the modes", "their mean diffusivity in mm²/s", "per cent of the conductivity at 300 K", "their mean participation ratio at Γ", "per cent of the infrared intensity at Γ, by the Born charges of every cell"], "by_wavenumber_per_cm": {"0 to 20": [3.0, 0.415, 12.4, 0.42, 0.1], "20 to 40": [8.8, 0.261, 22.6, 0.47, 0.6], "40 to 60": [9.9, 0.196, 18.9, 0.45, 1.1], "60 to 80": [10.1, 0.15, 14.8, 0.46, 2.1], "80 to 100": [10.2, 0.114, 11.3, 0.43, 2.7], "100 to 120": [8.3, 0.079, 6.3, 0.37, 2.4], "120 to 140": [5.1, 0.048, 2.4, 0.26, 1.8], "140 to 160": [3.0, 0.021, 0.6, 0.17, 1.1], "160 to 180": [0.7, 0.025, 0.2, 0.06, 2.2], "180 to 200": [3.1, 0.012, 0.3, 0.09, 4.8], "200 to 220": [5.8, 0.027, 1.4, 0.14, 19.4], "220 to 240": [8.1, 0.035, 2.5, 0.18, 18.1], "240 to 260": [7.6, 0.036, 2.4, 0.18, 16.9], "260 to 280": [7.3, 0.035, 2.2, 0.17, 11.5], "280 to 300": [5.6, 0.028, 1.3, 0.14, 8.7], "300 to 320": [3.1, 0.018, 0.5, 0.07, 6.5], "320 to 340": [0.2, 0.001, 0.0, 0.04, 0.1]}}, "dielectric_response": {"method": "Perturbation theory in r²SCAN+rVV10 by our DFT code, on one shifted k-point, with the ions' part from the harmonic modes at Γ. One soft mode can dominate that part in a cell, so these are medians over every cell.", "known_error": "These weren't checked against measurements, and defect levels in a quenched cell's gap can inflate them. In 99 chalcogenide cells the electronic constant was a median 6% above that of a method in VASP, and the static one 9%.", "electronic_dielectric_constant": 7.04, "static_dielectric_constant": 9.66, "mean_born_charges_e": {"As": 1.68, "Ge": 2.45, "Se": -1.11}}, "run_times": ["r²SCAN+rVV10 relaxation, perturbation theory with a field and Allen–Feldman sums in our DFT code, 6 runs (100 atoms): 1,031 to 1,361 s each on 16 vCPUs (AMD EPYC)."]}